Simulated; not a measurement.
{"material": "P6/mmm MgB₂(10-11) on Pm-3m Ni₃Ge(111)", "family": "joints between two conductors", "design": {"substrate": "Ni3Ge", "film": "MgB2", "fit": 1}, "method": "One abrupt interface between two stoichiometric slabs in vacuum, at 0 K, with the film strained to the substrate. Indices are on the axes of each space group's standard setting. Each crystal was relaxed beforehand in r²SCAN+rVV10 in VASP. The learned potential PET-MAD ranked its faces and endings, and with D3 chose the arrangement, and but for magnetic metals and some other magnets set the film's thinning and inner displacements and each slab's far face, which DFT holds as they are. r²SCAN+rVV10 in our DFT code (PAW, 480 eV, dipole correction) relaxed up to 6 Å on each side of the interface, and the same atoms of each slab alone, for up to three pairs of endings. The values are those of the pair with the highest work of separation less the cost of its two cuts, which is the potential's less what the bare slabs gain in DFT.", "check_against_measurements": {"summary": "The works were compared with published values for 30 pairs. The 6 pairs of solid elements, whose values rest on estimated surface energies, were 0.27 J/m² off (root mean square), but the 24 of a metal on a carbide, nitride or boride, mostly measured as liquid drops and then raised by 28% (the median by which the solid metals' calculated surface energies exceed their liquids' measured surface tensions), were 1.3 J/m² too high on average, and their differences hardly beat predicting none (1.15 against 1.26 J/m²). The work functions of 41 faces, nearly all of elements, were 0.31 eV off, and 0.11 eV too low on average. Works between other compounds, and the distance, are unchecked. About a fifth of the library was added after this comparison: most of its magnets, ordered alloys and semimetals, every crystal of over 24 atoms, and those with Pr, Nd or a noble gas.", "properties": {"work of separation": {"bar": "missed, with an error in a change of 1.18 J/m², against a bar of 0.45 and 1.44 for predicting no change", "least_change_taken_as_resolved": "1.45 J/m²"}, "contact potential": {"bar": "missed, with an error in a change of 0.41 eV, against a bar of 0.30 and 0.82 for predicting no change", "least_change_taken_as_resolved": "0.45 eV"}}}, "warnings": ["Nothing tests how far the two crystals would react in time, or whether this interface could be grown. Other faces, endings or oxygen contents can give very different values."], "substrate": {"formula": "Ni3Ge", "space_group": "Pm-3m", "lattice_lengths_A": [3.523, 3.523, 3.523], "face": "(111)", "cells_in_the_ending": 1, "outer_planes_before_relaxing": "Ni₃Ge, Ni₃Ge at 2.0 Å", "on_the_relaxed_bare_face": "each element's outermost atom lies at a depth of 0.0 Å for Ge and 0.1 Å for Ni", "bare_work_function_eV": 5.05}, "film": {"formula": "MgB2", "space_group": "P6/mmm", "lattice_lengths_A": [3.068, 3.068, 3.491], "face": "(10-11)", "cells_in_the_ending": 1, "outer_planes_before_relaxing": "B, Mg at 0.4 Å, B at 0.7 Å, B at 2.1 Å", "on_the_relaxed_bare_face": "each element's outermost atom lies at a depth of 0.0 Å for B and 0.2 Å for Mg", "note": "The lattice lengths are the unstrained crystal's, and the bare levels the strained film's.", "bare_work_function_eV": 3.58}, "fit": "5 cells of MgB₂(10-11) on 3 of Ni₃Ge(111), with [4-51-3] along [1-21], in 64.5 Å² and 162 atoms; the film is strained by −1.7% and −2.5% in the plane and +0.7% along its normal", "values": {"work_of_separation_J_per_m2": 3.38, "shortest_distance_across_A": 2.04, "contact_potential_eV": -1.48}, "standard_errors": {}, "definitions": {"work_of_separation_J_per_m2": "The energy to part the interface into two relaxed slabs, with the film still strained.", "shortest_distance_across_A": "The shortest distance between an atom of the substrate and one of the film.", "contact_potential_eV": "The film's work function less the substrate's, on the bare faces that join."}, "search": ["the learned potential PET-MAD, with D3's dispersion, relaxed 32 placings, and has a work of separation of 3.74 J/m² for this one", "Ni₃Ge ends, before relaxing and in one cell of its face, in Ni₃Ge, Ni₃Ge at 2.0 Å", "MgB₂ ends, before relaxing and in one cell of its face, in B, Mg at 0.4 Å, B at 0.7 Å, B at 2.1 Å"], "other_endings": [], "bonding": "shortest distance across 2.04 Å (B–Ni, the film's atom first); contacts within 1.17 times their covalent radii and 0.7 Å of both atoms' shortest: B–Ni 23.3 per nm² at 2.04–2.42 Å, B–Ge 3.1 per nm² at 2.23 Å, Mg–Ni 12.4 per nm² at 2.50–2.71 Å, Mg–Ge 4.7 per nm² at 2.65–2.66 Å", "structure": {"cell_A": [[0.0, 8.63, 0.0], [-7.474, -4.315, 0.0], [0.0, 0.0, 38.4]], "symbols": "Ni Ni Ni Ge Ni Ni Ni Ge Ni Ni Ni Ge Ni Ni Ni Ge Ni Ni Ni Ge Ni Ni Ni Ge Ni Ni Ni Ge Ni Ni Ni Ge Ni Ni Ni Ge Ni Ni Ni Ge Ni Ni Ni Ge Ni Ni Ni Ge Ni Ni Ni Ge Ni Ni Ni Ge Ni Ni Ni Ge Ni Ni Ni Ge Ni Ni Ni Ge Ni Ni Ni Ge B Mg B B Mg B B Mg B B Mg B B Mg B B Mg B B Mg B B Mg B B Mg B B Mg B B Mg B B Mg B B Mg B B Mg B B Mg B B Mg B B Mg B B Mg B B Mg B B Mg B B Mg B B Mg B B Mg B B Mg B B Mg B B Mg B B Mg B B Mg B B Mg B B Mg B", "substrate_atoms": 72, "positions_from_the_learned_potential_A": [[-6.22, 3.6, 7.8], [-4.98, 1.45, 7.8], [-3.74, 3.6, 7.8], [-2.49, 1.44, 7.69], [-1.26, 0.72, 9.78], [-2.49, 2.87, 9.79], [-3.74, 0.73, 9.79], [-4.98, 2.88, 9.78], [-3.74, 2.16, 11.81], [-2.49, 0.0, 11.81], [-6.23, 2.16, 11.81], [-4.98, 0.0, 11.81], [-6.23, 3.59, 13.79], [-5.0, 1.45, 13.85], [-3.76, 3.61, 13.85], [-2.51, 1.45, 13.82], [-1.24, 0.72, 15.81], [-2.51, 2.87, 15.85], [-3.74, 0.73, 15.85], [-4.99, 2.88, 15.93], [-3.76, 2.17, 17.91], [-4.92, 4.37, 18.24], [-6.24, 2.08, 18.24], [-4.99, -0.06, 17.8], [-1.24, 3.6, 7.8], [-7.47, -2.87, 7.8], [-6.23, -0.72, 7.8], [-4.98, -2.87, 7.69], [-3.75, 5.04, 9.78], [-4.98, -1.44, 9.79], [-6.23, -3.59, 9.79], [-7.47, -1.44, 9.78], [-6.23, -2.16, 11.81], [-4.98, 4.32, 11.81], [-1.25, 2.16, 11.81], [-7.47, -4.31, 11.81], [-1.25, 3.6, 13.84], [-7.47, -2.87, 13.82], [-6.23, -0.72, 13.86], [-4.96, -2.86, 13.81], [-3.74, 5.04, 15.94], [-4.98, -1.46, 15.91], [-6.16, 5.01, 15.77], [-0.01, 2.88, 15.87], [-6.37, -2.31, 17.87], [-0.04, 4.25, 18.06], [-1.32, 2.14, 17.89], [-7.39, 4.27, 17.6], [-3.73, -0.72, 7.8], [-2.49, 5.76, 7.8], [-1.24, -0.72, 7.8], [-0.0, 5.76, 7.69], [-6.24, 0.72, 9.78], [-0.0, 7.19, 9.79], [-1.24, 5.04, 9.79], [-2.49, -1.44, 9.78], [-1.25, 6.47, 11.81], [-0.0, 4.32, 11.81], [-3.74, 6.47, 11.81], [-2.49, 4.32, 11.81], [-3.74, -0.72, 13.84], [-2.49, 5.75, 13.86], [-1.25, -0.72, 13.82], [-0.0, 5.73, 13.81], [-6.23, 0.72, 15.94], [-7.41, 2.83, 15.77], [-1.23, 5.04, 15.9], [-2.5, -1.43, 15.87], [-1.18, 6.67, 17.86], [-2.5, 0.08, 17.89], [-3.69, -2.08, 18.08], [-2.44, 4.36, 17.8], [-7.43, -2.61, 30.71], [-2.39, 1.38, 30.58], [-0.3, 0.17, 30.34], [-6.86, 3.95, 28.78], [-0.31, 1.9, 28.34], [-2.72, 1.56, 28.09], [-1.81, 1.04, 26.66], [-7.18, 4.14, 26.29], [-0.61, 2.07, 25.96], [-7.17, -2.77, 24.54], [-2.07, 1.19, 24.2], [-7.46, 4.3, 23.86], [-2.03, 2.89, 22.43], [-7.43, -2.61, 22.11], [-2.31, 1.33, 21.71], [-1.39, 0.79, 20.18], [-2.33, 3.02, 20.09], [-0.22, 1.92, 19.57], [-1.45, 7.74, 30.71], [-3.88, -1.21, 30.58], [-1.8, 6.21, 30.34], [-0.88, 5.68, 28.78], [-1.81, -0.68, 28.34], [-4.21, -1.03, 28.09], [-3.31, -1.55, 26.66], [-1.2, 5.87, 26.29], [-2.1, -0.52, 25.96], [-1.19, 7.58, 24.54], [-3.57, -1.4, 24.2], [-1.48, 6.02, 23.85], [-3.52, 0.3, 22.43], [-1.46, 7.73, 22.11], [-3.85, -1.25, 21.74], [-2.96, 6.82, 20.26], [-3.79, 0.49, 20.09], [-1.78, -0.79, 19.57], [-2.95, 5.16, 30.71], [-5.38, 4.83, 30.58], [-3.29, 3.63, 30.34], [-2.37, 3.09, 28.78], [-3.3, 5.36, 28.34], [-5.71, 5.02, 28.09], [-4.8, 4.49, 26.66], [-2.69, 3.28, 26.29], [-3.6, 5.52, 25.96], [-2.68, 5.0, 24.54], [-5.06, 4.65, 24.22], [-2.96, 3.43, 23.84], [-5.04, -2.27, 22.46], [-2.96, 5.14, 22.11], [-5.34, 4.79, 21.78], [-4.45, 4.25, 20.36], [-5.31, -2.12, 20.11], [-3.33, 5.27, 19.65], [-5.94, -0.02, 30.71], [-0.89, 3.97, 30.58], [-6.28, -1.55, 30.34], [-5.36, -2.09, 28.78], [-6.29, 0.18, 28.34], [-1.22, 4.15, 28.09], [-0.32, 3.63, 26.66], [-5.68, -1.9, 26.29], [-6.58, 0.34, 25.96], [-5.67, -0.18, 24.54], [-0.58, 3.78, 24.2], [-5.96, -1.74, 23.85], [-0.56, 5.49, 22.46], [-5.93, -0.02, 22.11], [-0.84, 3.95, 21.73], [-7.4, -0.86, 20.25], [-0.82, 5.65, 20.11], [-6.23, 0.23, 19.64], [-4.44, 2.57, 30.71], [-6.87, 2.24, 30.58], [-4.78, 1.04, 30.34], [-3.87, 0.5, 28.78], [-4.8, 2.77, 28.34], [-7.2, 2.43, 28.09], [-6.3, 1.91, 26.66], [-4.19, 0.69, 26.29], [-5.09, 2.93, 25.96], [-4.18, 2.41, 24.54], [-6.56, 2.05, 24.21], [-4.46, 0.84, 23.84], [-6.54, 3.77, 22.49], [-4.44, 2.56, 22.12], [-6.83, 2.22, 21.78], [-5.92, 1.72, 20.35], [-6.79, 3.91, 20.14], [-4.76, 2.74, 19.58]], "relaxed_positions_A": [[-6.22, 3.6, 7.8], [-4.98, 1.45, 7.8], [-3.74, 3.6, 7.8], [-2.49, 1.44, 7.69], [-1.26, 0.72, 9.78], [-2.49, 2.87, 9.79], [-3.74, 0.73, 9.79], [-4.98, 2.88, 9.78], [-3.74, 2.16, 11.81], [-2.49, 0.0, 11.81], [-6.23, 2.16, 11.81], [-4.98, 0.0, 11.81], [-6.23, 3.6, 13.8], [-5.0, 1.45, 13.86], [-3.76, 3.61, 13.86], [-2.51, 1.45, 13.81], [-1.26, 0.73, 15.81], [-2.5, 2.88, 15.85], [-3.74, 0.73, 15.85], [-4.99, 2.88, 15.93], [-3.8, 2.19, 17.91], [-4.97, 4.38, 18.21], [-6.28, 2.11, 18.21], [-5.02, -0.07, 17.84], [-1.24, 3.6, 7.8], [-7.47, -2.87, 7.8], [-6.23, -0.72, 7.8], [-4.98, -2.87, 7.69], [-3.75, 5.04, 9.78], [-4.98, -1.44, 9.79], [-6.23, -3.59, 9.79], [-7.47, -1.44, 9.78], [-6.23, -2.16, 11.81], [-4.98, 4.32, 11.81], [-1.25, 2.16, 11.81], [-7.47, -4.31, 11.81], [-1.25, 3.6, 13.84], [-7.47, -2.86, 13.83], [-6.23, -0.72, 13.88], [-4.96, -2.86, 13.8], [-3.74, 5.04, 15.96], [-4.98, -1.46, 15.92], [-6.15, 5.01, 15.78], [-0.03, 2.89, 15.89], [-6.41, -2.3, 17.88], [-0.05, 4.27, 18.08], [-1.36, 2.15, 17.92], [-7.42, 4.29, 17.59], [-3.73, -0.72, 7.8], [-2.49, 5.76, 7.8], [-1.24, -0.72, 7.8], [-0.0, 5.76, 7.69], [-6.24, 0.72, 9.78], [-0.0, 7.19, 9.79], [-1.24, 5.04, 9.79], [-2.49, -1.44, 9.78], [-1.25, 6.47, 11.81], [-0.0, 4.32, 11.81], [-3.74, 6.47, 11.81], [-2.49, 4.32, 11.81], [-3.74, -0.72, 13.84], [-2.49, 5.75, 13.88], [-1.25, -0.73, 13.83], [-0.0, 5.73, 13.8], [-6.23, 0.72, 15.96], [-7.42, 2.82, 15.78], [-1.23, 5.04, 15.92], [-2.51, -1.42, 15.89], [-1.21, 6.7, 17.88], [-2.54, 0.11, 17.93], [-3.72, -2.09, 18.09], [-2.45, 4.38, 17.84], [-7.41, -2.62, 30.82], [-2.37, 1.37, 30.69], [-0.28, 0.16, 30.44], [-6.84, 3.94, 28.89], [-0.29, 1.89, 28.45], [-2.7, 1.55, 28.2], [-1.79, 1.03, 26.76], [-7.16, 4.13, 26.4], [-0.59, 2.06, 26.06], [-7.15, -2.78, 24.65], [-2.06, 1.18, 24.28], [-7.45, 4.29, 23.92], [-2.04, 2.9, 22.48], [-7.44, -2.61, 22.15], [-2.34, 1.34, 21.78], [-1.4, 0.8, 20.18], [-2.35, 3.04, 20.12], [-0.23, 1.92, 19.61], [-1.43, 7.73, 30.82], [-3.86, -1.22, 30.69], [-1.78, 6.2, 30.44], [-0.86, 5.67, 28.89], [-1.79, -0.7, 28.45], [-4.19, -1.04, 28.2], [-3.29, -1.56, 26.76], [-1.18, 5.85, 26.4], [-2.08, -0.53, 26.06], [-1.17, 7.57, 24.65], [-3.55, -1.41, 24.28], [-1.46, 6.01, 23.91], [-3.54, 0.31, 22.48], [-1.47, 7.73, 22.15], [-3.86, -1.24, 21.79], [-2.94, 6.83, 20.28], [-3.81, 0.5, 20.12], [-1.79, -0.77, 19.61], [-2.93, 5.14, 30.82], [-5.36, 4.82, 30.69], [-3.27, 3.61, 30.44], [-2.35, 3.08, 28.89], [-3.28, 5.34, 28.45], [-5.69, 5.0, 28.2], [-4.78, 4.48, 26.76], [-2.67, 3.27, 26.4], [-3.58, 5.51, 26.06], [-2.66, 4.98, 24.65], [-5.05, 4.64, 24.29], [-2.95, 3.42, 23.91], [-5.05, -2.27, 22.5], [-2.96, 5.15, 22.16], [-5.36, 4.8, 21.82], [-4.45, 4.25, 20.36], [-5.31, -2.11, 20.12], [-3.3, 5.27, 19.7], [-5.92, -0.04, 30.82], [-0.87, 3.95, 30.69], [-6.26, -1.56, 30.44], [-5.34, -2.1, 28.89], [-6.27, 0.17, 28.45], [-1.2, 4.14, 28.2], [-0.3, 3.62, 26.76], [-5.66, -1.91, 26.4], [-6.56, 0.33, 26.06], [-5.65, -0.19, 24.65], [-0.56, 3.77, 24.28], [-5.95, -1.75, 23.91], [-0.56, 5.5, 22.5], [-5.94, -0.02, 22.16], [-0.86, 3.95, 21.79], [-7.39, -0.88, 20.27], [-0.83, 5.65, 20.12], [-6.22, 0.21, 19.7], [-4.42, 2.55, 30.82], [-6.85, 2.23, 30.69], [-4.77, 1.02, 30.44], [-3.85, 0.49, 28.89], [-4.78, 2.76, 28.45], [-7.18, 2.41, 28.2], [-6.28, 1.89, 26.76], [-4.17, 0.68, 26.4], [-5.07, 2.92, 26.06], [-4.16, 2.39, 24.65], [-6.55, 2.04, 24.28], [-4.44, 0.84, 23.91], [-6.55, 3.77, 22.52], [-4.45, 2.56, 22.16], [-6.85, 2.23, 21.82], [-5.91, 1.71, 20.36], [-6.8, 3.92, 20.15], [-4.77, 2.75, 19.64]], "largest_force_eV_per_A": 0.075}, "run_times": ["structure search with the learned potential PET-MAD and D3 (162 atoms): 254 s on 16 vCPUs (AMD EPYC).", "r²SCAN+rVV10 relaxation of a slab in our DFT code, 3 runs (72 to 162 atoms): 49 to 264 s each on 16 vCPUs (AMD EPYC).", "r²SCAN+rVV10 single point of a slab in our DFT code, 3 runs (72 to 162 atoms): 35 to 265 s each on 16 vCPUs (AMD EPYC, Intel Xeon)."]}